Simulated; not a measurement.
{"formula": "TiNb2Ga2", "space_group": "P4/mbm", "property": "Bader charges", "method": {"name": "r²SCAN, with Bader's analysis of the density", "program": "our DFT code", "known_error": "In our tests on over 100 crystals, our DFT code's and VASP's mean charges of an element differed by 0.01 e in the median, and by about 0.3 e at most, in perchlorates, where our DFT code's match a calculation with all the electrons."}, "notes": ["A Bader charge is not an oxidation state: in a salt it's usually smaller, and in an alloy it also counts how the atoms share the space.", "Our own script averages the atoms' charges, and gives any maximum of the density on a bond between two like atoms of a non-metal or metalloid to those atoms.", "Electrons between the atoms, as in an electride, count as an atom's unless the density has a maximum there."], "values": {"mean_charges_e": {"Ti": 1.13, "Nb": 0.59, "Ga": -1.16}, "mean_basin_volumes_Å3": {"Ti": 12.3, "Nb": 17.4, "Ga": 17.9}}, "structure": {"cell": {"a": 6.872, "c": 3.514}, "sites": [["Ti", "2a", 0, 0, 0], ["Nb", "4h", 0.1735, 0.6735, 0.5], ["Ga", "4g", 0.3725, 0.8725, 0]], "relaxed_in": "r²SCAN", "starting_structure": "a calculated one from the Alexandria database"}, "ground_state": {"method": "r²SCAN", "program": "our DFT code", "energy_above_hull_meV_per_atom": 27, "magnetic_order": "none"}, "run_times": {"this_property": ["Our DFT code, r²SCAN single point with Bader charges (10 atoms, 504 k-points): 36 s on 4 vCPUs (AMD EPYC)."]}}